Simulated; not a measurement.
{"formula": "Ag2GeS3", "space_group": "Cmc2_1", "property": "relaxed structure and ground state", "method": {"name": "BEEF-vdW", "program": "VASP 6.6.1", "in_general": "The crystal is relaxed with density functional theory in VASP, a plane-wave PAW code, using BEEF-vdW, a nonlocal van der Waals functional that was trained on molecules, solids and surfaces, with spin. DFT starts from a learned potential's guess (PET-MAD or PET-OMat) where that lies near the starting structure, and from the starting structure too where the guess goes far. A few collinear magnetic orders are tried wherever a moment survives, and the relaxation keeps the starting symmetry unless such an order lowers it. All this is at 0 K, for perfectly ordered crystals, without zero-point energy, spin–orbit coupling or a Hubbard U. VASP gives the energies, forces and stresses, and our own optimiser moves the atoms and the cell, with the stress corrected for the finite cutoff."}, "values": {"volume_Å3_per_atom": 23.79, "density_g_per_cm3": 4.47, "formation_energy_eV_per_atom": -0.231, "band_gap_eV": 0.53, "least_direct_gap_eV": 0.71, "magnetic_order": "none"}, "structure": {"cell": {"a": 12.087, "b": 7.179, "c": 6.58}, "sites": [["Ag", "8b", 0.157, 0.1443, 0], ["Ge", "4a", 0, 0.3427, 0.4696], ["S", "4a", 0, 0.3596, 0.832], ["S", "8b", 0.1551, 0.1985, 0.3875]], "relaxed_in": "BEEF-vdW", "starting_structure": "a calculated one from the Materials Project", "before_relaxation": {"space_group": "Cmc2_1", "cell": {"a": 11.824, "b": 7.03, "c": 6.446}, "sites": [["Ag", "8b", 0.1554, 0.1498, 0], ["Ge", "4a", 0, 0.3392, 0.4721], ["S", "4a", 0, 0.3598, 0.8358], ["S", "8b", 0.1563, 0.1938, 0.3896]]}}, "notes_on_the_results": {"notes": ["Relaxed Ag₂GeS₃: space group Cmc2_1, 12 atoms in the primitive cell, 23.79 Å³ per atom, 4.47 g/cm³", "Neighbours: Ag has 4 S at 2.57 to 2.69 Å [AgS₄ tetrahedron, angles 103 to 115°]. Ge has 4 S (2 at 2.21, 1 at 2.32 and 1 at 2.39 Å) [GeS₄ tetrahedron, angles 106 to 116°]. S1 has 2 Ge at 2.32 and 2.39 Å (116° apart) and 2 Ag at 2.69 Å. S2 has 1 Ge at 2.21 Å and 3 Ag (1 at 2.57, 1 at 2.58 and 1 at 2.64 Å). The shortest Ag–Ag distance is 3.80 Å, Ag–Ge 3.90 Å and Ge–Ge 3.99 Å.", "Formation energy: −0.231 eV per atom, from fcc Ag (space group Fm-3m), Ge (space group Fd-3m) and orthorhombic S₈ (space group Fddd).", "Magnetism: no moments survive from a start with parallel spins.", "Band gap (BEEF-vdW): 0.53 eV, indirect, from a point near k = (1, 0.18, 0) to Γ. The least direct gap is 0.71 eV, at Γ. Here k is in the reciprocal axes of the conventional cell."]}, "run_times": {"this_calculation": ["VASP, BEEF-vdW single point, 3 runs (12 atoms): from 86 s (16 k-points, spin-polarised, light settings) to 3.0 min (128 k-points) on 16 vCPUs (AMD EPYC), summing to 6.5 min.", "The learned potential PET-OMat, finite-difference Hessian to precondition DFT's relaxation (12 atoms): 11 s on 4 vCPUs (AMD EPYC).", "VASP, BEEF-vdW relaxation (12 atoms, 36 k-points, 3 steps): 4.1 min on 16 vCPUs (AMD EPYC).", "VASP, BEEF-vdW single point with band energies (12 atoms, 72 k-points, bands at 108 k-points): 5.7 min on 16 vCPUs (AMD EPYC).", "Together these used 4.3 vCPU-hours."]}}